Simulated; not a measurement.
{"formula": "SrNb4O11", "space_group": "P6_322", "property": "Seebeck coefficient against doping and temperature", "of": {"carriers": "holes"}, "method": {"name": "Boltzmann equation at a constant relaxation time, on r²SCAN's bands with spin–orbit coupling", "program": "The DFT code and BoltzTraP2 26.3.1", "known_error": "In our only tests with gaps over 1 eV in r²SCAN, on three oxides and TiCoSb, whose gaps reach 2.2 eV, it fell short of all 14 measured coefficients, typically by a third. Our checks add no k-points between the lines that a note describes, so a value can occasionally be off by several times what they show, above all where many bands cross near an edge, as in a supercell."}, "notes": ["Each mass is that of one parabolic band with as many holes and the same conductivity or Seebeck coefficient.", "The values without an axis are for grains of all orientations side by side.", "While one sign of carrier conducts, the coefficient depends on how the relaxation time changes with energy, and not on its length. The second set of values has scattering in proportion to the density of states, which in doped crystals missed measurements by more, nearly always falling short, and sometimes had the wrong sign.", "Doping only moves the Fermi level in the static crystal's bands, which is crude at 10²¹ per cm³. Phonon drag and polarons are left out, and whether the crystal can be so doped or so heated isn't calculated.", "The remaining notes are on the crystal's structure and ground state.", "In a wide-gap oxide of Ti, V, Nb, Ta, Mo or W, the gap in r²SCAN is typically 0 to 15% below the measured edge of absorption, by our tests."], "caution": "Some of these results are doubtful; see the notes after them.", "values": {"net_doping_per_cm3": [1e+18, 1e+19, 1e+20, 1e+21], "seebeck_coefficient_microvolt_per_K": {"300 K": [644, 448, 271, 146], "600 K": [780, 582, 386, 200], "900 K": [820, 622, 424, 227]}, "seebeck_coefficient_with_scattering_by_density_of_states_microvolt_per_K": {"300 K": [513, 316, 134, 70], "600 K": [667, 469, 277, 128], "900 K": [743, 545, 349, 168]}, "seebeck_coefficient_by_axis_microvolt_per_K": {"a": {"300 K": [652, 456, 278, 147], "600 K": [781, 583, 387, 198], "900 K": [816, 618, 420, 222]}, "c": {"300 K": [569, 372, 190, 112], "600 K": [767, 569, 378, 230], "900 K": [873, 675, 479, 296]}}, "conductivity_over_relaxation_time_1e18_per_ohm_m_s": {"300 K": [0.0092, 0.091, 0.83, 6.7], "600 K": [0.0068, 0.068, 0.67, 6.3], "900 K": [0.0056, 0.056, 0.55, 5.3]}, "conductivity_over_relaxation_time_by_axis_1e18_per_ohm_m_s": {"a": {"300 K": [0.012, 0.12, 1.1, 9.6], "600 K": [0.0096, 0.096, 0.95, 9.0], "900 K": [0.0078, 0.078, 0.78, 7.3]}, "c": {"300 K": [0.0027, 0.026, 0.21, 0.86], "600 K": [0.0012, 0.012, 0.12, 0.98], "900 K": [0.0011, 0.011, 0.11, 1.1]}}, "fermi_level_below_the_valence_band_top_eV": {"300 K": [-0.12, -0.06, 0.0, 0.09], "600 K": [-0.32, -0.2, -0.08, 0.05], "900 K": [-0.55, -0.37, -0.19, 0.0]}, "conductivity_mass_in_electron_masses": {"300 K": [3.1, 3.1, 3.4, 4.2], "600 K": [4.1, 4.2, 4.2, 4.5], "900 K": [5.1, 5.1, 5.1, 5.4]}, "seebeck_mass_in_electron_masses": {"300 K": [3.2, 3.3, 3.7, 5.9], "600 K": [4.6, 4.6, 4.7, 4.8], "900 K": [4.2, 4.2, 4.2, 4.0]}, "highest_power_factor_over_relaxation_time_1e10_W_per_m_K2_s": {"300 K": 14, "600 K": 25, "900 K": 27}, "doping_at_that_power_factor_per_cm3": {"300 K": 1e+21, "600 K": 1e+21, "900 K": 1e+21}, "seebeck_coefficient_at_that_power_factor_microvolt_per_K": {"300 K": 146, "600 K": 200, "900 K": 227}, "gap_of_these_bands_eV": 3.16}, "structure": {"cell": {"a": 6.28, "c": 12.35}, "sites": [["Sr", "2c", "1/3", "2/3", 0.25], ["Nb", "2d", "1/3", "2/3", 0.75], ["Nb", "6g", 0.6446, 0, 0], ["O", "4f", "1/3", "2/3", 0.0346], ["O", "6g", 0.2425, 0, 0], ["O", "12i", 0.0626, 0.4367, 0.6538]], "relaxed_in": "r²SCAN", "starting_structure": "a guess, made by putting other elements into another crystal's structure, and relaxing or resizing it with learned potentials"}, "ground_state": {"method": "r²SCAN", "program": "dft", "energy_above_hull_meV_per_atom": 0, "magnetic_order": "none"}, "notes_on_the_results": {"notes": ["The bands have a gap of 3.16 eV, against a gap of 3.22 eV without spin–orbit coupling.", "The sums count the calculated bands' states within 1.2 eV of the band edges, with BoltzTraP2's limit on the Fermi function's argument (fd._FD_XMAX) set to 60. For the second set, our script finds the mean squared velocity at each energy in bins of 0.005 meV, on up to eight randomly shifted k-meshes.", "BoltzTraP2 interpolated the bands from 259 k-points that symmetry leaves distinct, and misses further points near the edges by about 2 meV. The crystal's lattice planes lie up to 12.4 Å apart, so each k-point near a band edge was put on a line of 12 across the zone, at right angles to those planes. As a check, the sums were repeated with lines of half as many, and with a Fourier series that is smoother from one line to the next, each time with other random shifts. That changes the given tables of Seebeck coefficients and conductivities by 3% or less, with a coefficient's size taken as at least 86 μV/K and at most 500.", "The highest power factor is sought among the dopings of 10¹⁷ to 10²¹ per cm³ that give the coefficient the carriers' own sign, and leave the Fermi level within 0.5 eV of the gap. At 300, 600 and 900 K it is still rising at one of those limits."]}, "run_times": {"this_property": ["r²SCAN+SOC single point with band energies, 3 runs (32 atoms, 32 k-points): from 37 s (bands at 14 k-points) to 1.8 min (bands at 70 k-points) on 16 vCPUs (AMD EPYC), summing to 3.8 min.", "r²SCAN+SOC single point with band energies, 2 runs (32 atoms, 32 k-points): 2.9 min (bands at 82 k-points) and 3.1 min (bands at 83 k-points) on 16 vCPUs (Intel Xeon).", "BoltzTraP2, band interpolation and Boltzmann transport, 3 runs (32 atoms, 64 bands): from 41 s (259 irreducible k-points) to 59 s (229 irreducible k-points) on 4 vCPUs (AMD EPYC), summing to 2.4 min.", "Together these used 2.8 vCPU-hours."]}}